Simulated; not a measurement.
{"formula": "ScPdIn2", "space_group": "Cmcm", "property": "Bader charges", "method": {"name": "r²SCAN, with Bader's analysis of the density", "program": "our DFT code", "known_error": "In our tests on over 100 crystals, our DFT code's and VASP's mean charges of an element differed by 0.01 e in the median, and by about 0.3 e at most, in perchlorates, where our DFT code's match a calculation with all the electrons."}, "notes": ["A Bader charge is not an oxidation state: in a salt it's usually smaller, and in an alloy it also counts how the atoms share the space.", "Our own script averages the atoms' charges, and gives any maximum of the density on a bond between two like atoms of a non-metal or metalloid to those atoms.", "Electrons between the atoms, as in an electride, count as an atom's unless the density has a maximum there."], "values": {"mean_charges_e": {"Sc": 1.54, "Pd": -1.29, "In": -0.13}, "mean_basin_volumes_Å3": {"Sc": 13.2, "Pd": 23.1, "In": 22.9}}, "structure": {"cell": {"a": 4.37, "b": 10.275, "c": 7.318}, "sites": [["Sc", "4c", 0, 0.0728, 0.25], ["Pd", "4c", 0, 0.7941, 0.25], ["In", "8f", 0, 0.3636, 0.0454]], "relaxed_in": "r²SCAN", "starting_structure": "a calculated one from the Alexandria database"}, "ground_state": {"method": "r²SCAN", "program": "our DFT code", "energy_above_hull_meV_per_atom": 38, "magnetic_order": "none"}, "notes_on_the_results": {"notes": ["The remaining notes are on the crystal's structure and ground state.", "The crystal lies 38 meV per atom above another structure of this formula, one built by analogy with a form of TbPdIn₂, in space group I4mm."]}, "run_times": {"this_property": ["Our DFT code, r²SCAN single point with Bader charges (8 atoms, 576 k-points): 28 s on 4 vCPUs (AMD EPYC)."]}}